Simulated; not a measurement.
{"material": "amorphous Sn₀.₈Ga₀.₂O₁.₉ on GaN", "family": "amorphous insulators on GaN and silicon carbide", "design": {"channel": "GaN", "host": "Sn", "guest": "Ga", "share": 0.2, "nitrogen": 0}, "what": "one periodic stack of amorphous Sn₀.₈Ga₀.₂O₁.₉ and GaN(0001), with two interfaces", "formula": "Ga128Sn32H18N120O85", "method": "Quenched from the melt with the learned potential PET-MAD, and partly relaxed in r²SCAN with the channel's inner planes held. The barriers use this stack's line-up, HSE06 edges for the channel, and dielectric-dependent PBE0 edges for the vibrating glass. The channel is two mirrored halves, whose backs are capped with hydrogen and face each other across a gap.", "check_against_measurements": {"summary": "Barriers for holes were compared with 18 photoemission values from three groups, mostly of simple oxides on GaN. A change of insulator within one group's values was 0.63 eV off, against 1.03 eV for predicting no change, but among the metal oxides alone it was hardly better than predicting no change. Barriers for electrons failed the same check (1.6 eV off, no better than no change), and oxynitrides, the interface's own dipole and the other properties are unchecked.", "properties": {"barrier for holes": {"bar": "missed, with an error in a change of 0.63 eV, where 0.5 was allowed and predicting no change gives 1.03", "least_change_taken_as_resolved": "0.65 eV"}}, "failed": {"barrier for electrons": "an error in a change of 1.63 eV, against a bar of 0.50 and 1.60 for predicting no change"}}, "caveats": ["The hybrid's gaps of these glasses can miss those of real films by about 2 eV either way. Silica's is 9.9 eV against a measured 8.9 (Afanas'ev and Stesmans, 2000), and MgO's barriers on GaN are 2.3 eV for holes and 0.1 for electrons, against a measured 1.2 and 2.8 (Supardan and colleagues, 2019)."], "caution": "Some of these results are doubtful; see the notes after them.", "quench_ps": 13.8, "barriers_ev": {"electrons": -0.679, "holes": 0.587}, "r2scan_gap_at_one_k_point_ev": 1.412, "largest_force_left_ev_angstrom": 0.062, "structure_from_learned_potential": {"lattice_angstrom": [[9.567, 5.524, 0.0], [-9.567, 5.524, 0.0], [0.0, 0.0, 47.453]], "sites_fractional": [["Ga", 0.9992, 0.4977, 0.5916], ["Ga", 0.161, 0.8353, 0.5906], ["Ga", 0.9949, 0.0005, 0.5883], ["Ga", 0.1651, 0.3332, 0.5916], ["Ga", 0.3315, 0.6657, 0.591], ["Ga", 0.3293, 0.1671, 0.5918], ["Ga", 0.4993, 0.5015, 0.5917], ["Ga", 0.6637, 0.8352, 0.5906], ["Ga", 0.4924, 0.9976, 0.5935], ["Ga", 0.6664, 0.3334, 0.5929], ["Ga", 0.8311, 0.6685, 0.5916], ["Ga", 0.8351, 0.1704, 0.5883], ["N", 0.1643, 0.668, 0.5786], ["N", 0.3303, 0.0017, 0.5779], ["N", 0.1651, 0.1675, 0.5774], ["N", 0.3334, 0.4993, 0.5774], ["N", 0.4958, 0.8347, 0.578], ["N", 0.4996, 0.3337, 0.5791], ["N", 0.6643, 0.6675, 0.5779], ["N", 0.8272, 0.9998, 0.5759], ["N", 0.661, 0.1652, 0.5788], ["N", 0.8324, 0.5007, 0.5787], ["N", 0.9942, 0.8317, 0.5766], ["N", 0.0031, 0.3362, 0.5761], ["Ga", 0.1663, 0.6667, 0.537], ["Ga", 0.3335, 0.0005, 0.537], ["Ga", 0.1671, 0.1674, 0.5365], ["Ga", 0.3335, 0.4998, 0.5367], ["Ga", 0.4994, 0.834, 0.5369], ["Ga", 0.5002, 0.3335, 0.5373], ["Ga", 0.6664, 0.6667, 0.5368], ["Ga", 0.832, 0.9996, 0.5356], ["Ga", 0.6648, 0.1663, 0.5372], ["Ga", 0.8334, 0.5001, 0.5372], ["Ga", 0.9992, 0.8326, 0.5361], ["Ga", 0.0013, 0.3341, 0.5359], ["N", 0.0, 0.5, 0.5231], ["N", 0.1667, 0.8333, 0.5231], ["N", 0.0, 0.0, 0.5231], ["N", 0.1667, 0.3333, 0.5231], ["N", 0.3333, 0.6667, 0.5231], ["N", 0.3333, 0.1667, 0.5231], ["N", 0.5, 0.5, 0.5231], ["N", 0.6667, 0.8333, 0.5231], ["N", 0.5, 0.0, 0.5231], ["N", 0.6667, 0.3333, 0.5231], ["N", 0.8333, 0.6667, 0.5231], ["N", 0.8333, 0.1667, 0.5231], ["Ga", 0.0, 0.5, 0.4818], ["Ga", 0.1667, 0.8333, 0.4818], ["Ga", 0.0, 0.0, 0.4818], ["Ga", 0.1667, 0.3333, 0.4818], ["Ga", 0.3333, 0.6667, 0.4818], ["Ga", 0.3333, 0.1667, 0.4818], ["Ga", 0.5, 0.5, 0.4818], ["Ga", 0.6667, 0.8333, 0.4818], ["Ga", 0.5, 0.0, 0.4818], ["Ga", 0.6667, 0.3333, 0.4818], ["Ga", 0.8333, 0.6667, 0.4818], ["Ga", 0.8333, 0.1667, 0.4818], ["N", 0.1667, 0.6667, 0.4683], ["N", 0.3333, 1.0, 0.4683], ["N", 0.1667, 0.1667, 0.4683], ["N", 0.3333, 0.5, 0.4683], ["N", 0.5, 0.8333, 0.4683], ["N", 0.5, 0.3333, 0.4683], ["N", 0.6667, 0.6667, 0.4683], ["N", 0.8333, 1.0, 0.4683], ["N", 0.6667, 0.1667, 0.4683], ["N", 0.8333, 0.5, 0.4683], ["N", 0.0, 0.8333, 0.4683], ["N", 1.0, 0.3333, 0.4683], ["Ga", 0.1667, 0.6667, 0.4271], ["Ga", 0.3333, 1.0, 0.4271], ["Ga", 0.1667, 0.1667, 0.4271], ["Ga", 0.3333, 0.5, 0.4271], ["Ga", 0.5, 0.8333, 0.4271], ["Ga", 0.5, 0.3333, 0.4271], ["Ga", 0.6667, 0.6667, 0.4271], ["Ga", 0.8333, 1.0, 0.4271], ["Ga", 0.6667, 0.1667, 0.4271], ["Ga", 0.8333, 0.5, 0.4271], ["Ga", 0.0, 0.8333, 0.4271], ["Ga", 1.0, 0.3333, 0.4271], ["N", 0.0, 0.5, 0.4136], ["N", 0.1667, 0.8333, 0.4136], ["N", 0.0, 0.0, 0.4136], ["N", 0.1667, 0.3333, 0.4136], ["N", 0.3333, 0.6667, 0.4136], ["N", 0.3333, 0.1667, 0.4136], ["N", 0.5, 0.5, 0.4136], ["N", 0.6667, 0.8333, 0.4136], ["N", 0.5, 0.0, 0.4136], ["N", 0.6667, 0.3333, 0.4136], ["N", 0.8333, 0.6667, 0.4136], ["N", 0.8333, 0.1667, 0.4136], ["Ga", 0.0, 0.5, 0.3723], ["Ga", 0.1667, 0.8333, 0.3723], ["Ga", 0.0, 0.0, 0.3723], ["Ga", 0.1667, 0.3333, 0.3723], ["Ga", 0.3333, 0.6667, 0.3723], ["Ga", 0.3333, 0.1667, 0.3723], ["Ga", 0.5, 0.5, 0.3723], ["Ga", 0.6667, 0.8333, 0.3723], ["Ga", 0.5, 0.0, 0.3723], ["Ga", 0.6667, 0.3333, 0.3723], ["Ga", 0.8333, 0.6667, 0.3723], ["Ga", 0.8333, 0.1667, 0.3723], ["N", 0.1667, 0.6667, 0.3589], ["N", 0.3333, 1.0, 0.3589], ["N", 0.1667, 0.1667, 0.3589], ["N", 0.3333, 0.5, 0.3589], ["N", 0.5, 0.8333, 0.3589], ["N", 0.5, 0.3333, 0.3589], ["N", 0.6667, 0.6667, 0.3589], ["N", 0.8333, 1.0, 0.3589], ["N", 0.6667, 0.1667, 0.3589], ["N", 0.8333, 0.5, 0.3589], ["N", 0.0, 0.8333, 0.3589], ["N", 1.0, 0.3333, 0.3589], ["H", 0.3333, 1.0, 0.3374], ["H", 0.1667, 0.1667, 0.3374], ["H", 0.3333, 0.5, 0.3374], ["H", 0.5, 0.8333, 0.3374], ["H", 0.6667, 0.6667, 0.3374], ["H", 0.6667, 0.1667, 0.3374], ["H", 0.8333, 0.5, 0.3374], ["H", 0.0, 0.8333, 0.3374], ["H", 1.0, 0.3333, 0.3374], ["Ga", 0.999, 0.5, 0.9988], ["Ga", 0.17, 0.8343, 0.0005], ["Ga", 0.0006, 0.9958, 0.9974], ["Ga", 0.1641, 0.3311, 0.0002], ["Ga", 0.3324, 0.6649, 0.9989], ["Ga", 0.3329, 0.1679, 0.0006], ["Ga", 0.498, 0.4985, 0.9998], ["Ga", 0.6659, 0.8293, 0.9993], ["Ga", 0.4992, 0.9957, 0.0021], ["Ga", 0.6666, 0.3337, 0.9982], ["Ga", 0.8338, 0.6653, 0.9999], ["Ga", 0.8325, 0.1651, 0.0064], ["N", 0.1673, 0.665, 0.0135], ["N", 0.3338, 0.0019, 0.0141], ["N", 0.1637, 0.1628, 0.0133], ["N", 0.3309, 0.4989, 0.0136], ["N", 0.5009, 0.8298, 0.0139], ["N", 0.5004, 0.3337, 0.0136], ["N", 0.6663, 0.6636, 0.0135], ["N", 0.8332, 0.9975, 0.0129], ["N", 0.6661, 0.166, 0.0141], ["N", 0.8316, 0.4975, 0.0132], ["N", 0.0013, 0.8316, 0.0136], ["N", 0.9983, 0.3336, 0.0136], ["Ga", 0.1674, 0.6665, 0.0543], ["Ga", 0.3327, 0.0002, 0.055], ["Ga", 0.1661, 0.1657, 0.0542], ["Ga", 0.3336, 0.5005, 0.0544], ["Ga", 0.5002, 0.8322, 0.0547], ["Ga", 0.5004, 0.3338, 0.0544], ["Ga", 0.6667, 0.6658, 0.0544], ["Ga", 0.8338, 0.9979, 0.0548], ["Ga", 0.6655, 0.1674, 0.0554], ["Ga", 0.8332, 0.4999, 0.0541], ["Ga", 0.0005, 0.8332, 0.0543], ["Ga", 0.0015, 0.3355, 0.0551], ["N", 0.0, 0.5, 0.0682], ["N", 0.1667, 0.8333, 0.0682], ["N", 0.0, 0.0, 0.0682], ["N", 0.1667, 0.3333, 0.0682], ["N", 0.3333, 0.6667, 0.0682], ["N", 0.3333, 0.1667, 0.0682], ["N", 0.5, 0.5, 0.0682], ["N", 0.6667, 0.8333, 0.0682], ["N", 0.5, 0.0, 0.0682], ["N", 0.6667, 0.3333, 0.0682], ["N", 0.8333, 0.6667, 0.0682], ["N", 0.8333, 0.1667, 0.0682], ["Ga", 0.0, 0.5, 0.1095], ["Ga", 0.1667, 0.8333, 0.1095], ["Ga", 0.0, 0.0, 0.1095], ["Ga", 0.1667, 0.3333, 0.1095], ["Ga", 0.3333, 0.6667, 0.1095], ["Ga", 0.3333, 0.1667, 0.1095], ["Ga", 0.5, 0.5, 0.1095], ["Ga", 0.6667, 0.8333, 0.1095], ["Ga", 0.5, 0.0, 0.1095], ["Ga", 0.6667, 0.3333, 0.1095], ["Ga", 0.8333, 0.6667, 0.1095], ["Ga", 0.8333, 0.1667, 0.1095], ["N", 0.1667, 0.6667, 0.123], ["N", 0.3333, 1.0, 0.123], ["N", 0.1667, 0.1667, 0.123], ["N", 0.3333, 0.5, 0.123], ["N", 0.5, 0.8333, 0.123], ["N", 0.5, 0.3333, 0.123], ["N", 0.6667, 0.6667, 0.123], ["N", 0.8333, 1.0, 0.123], ["N", 0.6667, 0.1667, 0.123], ["N", 0.8333, 0.5, 0.123], ["N", 0.0, 0.8333, 0.123], ["N", 1.0, 0.3333, 0.123], ["Ga", 0.1667, 0.6667, 0.1642], ["Ga", 0.3333, 1.0, 0.1642], ["Ga", 0.1667, 0.1667, 0.1642], ["Ga", 0.3333, 0.5, 0.1642], ["Ga", 0.5, 0.8333, 0.1642], ["Ga", 0.5, 0.3333, 0.1642], ["Ga", 0.6667, 0.6667, 0.1642], ["Ga", 0.8333, 1.0, 0.1642], ["Ga", 0.6667, 0.1667, 0.1642], ["Ga", 0.8333, 0.5, 0.1642], ["Ga", 0.0, 0.8333, 0.1642], ["Ga", 1.0, 0.3333, 0.1642], ["N", 0.0, 0.5, 0.1777], ["N", 0.1667, 0.8333, 0.1777], ["N", 0.0, 0.0, 0.1777], ["N", 0.1667, 0.3333, 0.1777], ["N", 0.3333, 0.6667, 0.1777], ["N", 0.3333, 0.1667, 0.1777], ["N", 0.5, 0.5, 0.1777], ["N", 0.6667, 0.8333, 0.1777], ["N", 0.5, 0.0, 0.1777], ["N", 0.6667, 0.3333, 0.1777], ["N", 0.8333, 0.6667, 0.1777], ["N", 0.8333, 0.1667, 0.1777], ["Ga", 0.0, 0.5, 0.2189], ["Ga", 0.1667, 0.8333, 0.2189], ["Ga", 0.0, 0.0, 0.2189], ["Ga", 0.1667, 0.3333, 0.2189], ["Ga", 0.3333, 0.6667, 0.2189], ["Ga", 0.3333, 0.1667, 0.2189], ["Ga", 0.5, 0.5, 0.2189], ["Ga", 0.6667, 0.8333, 0.2189], ["Ga", 0.5, 0.0, 0.2189], ["Ga", 0.6667, 0.3333, 0.2189], ["Ga", 0.8333, 0.6667, 0.2189], ["Ga", 0.8333, 0.1667, 0.2189], ["N", 0.1667, 0.6667, 0.2324], ["N", 0.3333, 1.0, 0.2324], ["N", 0.1667, 0.1667, 0.2324], ["N", 0.3333, 0.5, 0.2324], ["N", 0.5, 0.8333, 0.2324], ["N", 0.5, 0.3333, 0.2324], ["N", 0.6667, 0.6667, 0.2324], ["N", 0.8333, 1.0, 0.2324], ["N", 0.6667, 0.1667, 0.2324], ["N", 0.8333, 0.5, 0.2324], ["N", 0.0, 0.8333, 0.2324], ["N", 1.0, 0.3333, 0.2324], ["H", 0.3333, 1.0, 0.2539], ["H", 0.1667, 0.1667, 0.2539], ["H", 0.3333, 0.5, 0.2539], ["H", 0.5, 0.8333, 0.2539], ["H", 0.6667, 0.6667, 0.2539], ["H", 0.6667, 0.1667, 0.2539], ["H", 0.8333, 0.5, 0.2539], ["H", 0.0, 0.8333, 0.2539], ["H", 1.0, 0.3333, 0.2539], ["O", 0.8464, 0.1674, 0.7239], ["O", 0.1842, 0.8271, 0.9615], ["O", 0.3185, 0.261, 0.786], ["O", 0.6475, 0.6548, 0.6781], ["Sn", 0.8459, 0.8291, 0.9356], ["O", 0.6466, 0.5918, 0.793], ["Sn", 0.1652, 0.4976, 0.6547], ["Sn", 0.8274, 0.3116, 0.6563], ["O", 0.6084, 0.9998, 0.8427], ["O", 0.8875, 0.9756, 0.9052], ["O", 0.6592, 0.3519, 0.8233], ["O", 0.451, 0.9859, 0.6318], ["O", 0.147, 0.3167, 0.9624], ["O", 0.1851, 0.6153, 0.7625], ["Sn", 0.0143, 0.1817, 0.7062], ["O", 0.1635, 0.2194, 0.8483], ["Sn", 0.1465, 0.9768, 0.7167], ["Sn", 0.0311, 0.6598, 0.7682], ["O", 0.3211, 0.168, 0.6314], ["O", 0.9378, 0.5345, 0.7316], ["O", 0.1761, 0.7194, 0.9116], ["O", 0.3123, 0.1427, 0.7306], ["O", 0.3333, 0.4974, 0.6738], ["Sn", 0.7785, 0.8088, 0.7078], ["Sn", 0.5006, 0.6633, 0.9363], ["O", 0.8462, 0.0032, 0.7787], ["O", 0.1452, 0.4505, 0.8705], ["Sn", 0.3536, 0.8531, 0.9352], ["Ga", 0.6382, 0.5036, 0.7599], ["Sn", 0.8013, 0.3202, 0.7333], ["O", 0.4969, 0.3463, 0.6765], ["O", 0.7456, 0.6872, 0.7425], ["O", 0.5143, 0.5075, 0.6317], ["Sn", 0.4998, 0.6762, 0.6553], ["O", 0.002, 0.464, 0.6294], ["O", 0.6708, 0.7339, 0.9098], ["Sn", 0.7761, 0.0446, 0.8196], ["O", 0.5901, 0.2814, 0.885], ["O", 0.3324, 0.6442, 0.6292], ["Ga", 0.3202, 0.3207, 0.7498], ["Sn", 0.4088, 0.8337, 0.8419], ["O", 0.4911, 0.9998, 0.964], ["O", 0.1385, 0.4066, 0.8058], ["O", 0.7236, 0.3977, 0.764], ["O", 0.1932, 0.2076, 0.9037], ["O", 0.4224, 0.4283, 0.8495], ["O", 0.9988, 0.5029, 0.9606], ["O", 0.9772, 0.9884, 0.7242], ["Ga", 0.5048, 0.1632, 0.9471], ["O", 0.583, 0.8128, 0.769], ["O", 0.672, 0.8063, 0.9611], ["O", 0.0012, 0.3329, 0.6788], ["O", 0.1227, 0.7956, 0.7295], ["Sn", 0.7182, 0.4333, 0.8607], ["O", 0.6726, 0.0737, 0.8984], ["Ga", 0.5271, 0.0912, 0.8845], ["O", 0.4783, 0.8052, 0.9133], ["Sn", 0.0506, 0.4789, 0.8381], ["Sn", 0.5861, 0.6362, 0.8354], ["O", 0.7288, 0.8272, 0.8194], ["O", 0.6539, 0.846, 0.6297], ["O", 0.3545, 0.6887, 0.9602], ["Sn", 0.7893, 0.3315, 0.7985], ["O", 0.4105, 0.0484, 0.9178], ["O", 0.9631, 0.537, 0.8043], ["O", 0.5026, 0.3883, 0.735], ["Sn", 0.0366, 0.0527, 0.8747], ["O", 0.1387, 0.288, 0.7391], ["O", 0.99, 0.9766, 0.9599], ["O", 0.7163, 0.1015, 0.6678], ["O", 0.6855, 0.3469, 0.6323], ["O", 0.3496, 0.1862, 0.9608], ["O", 0.8789, 0.2774, 0.8297], ["O", 0.9297, 0.3425, 0.7662], ["O", 0.7159, 0.6086, 0.8586], ["O", 0.6552, 0.3119, 0.9605], ["O", 0.6755, 0.9006, 0.7178], ["O", 0.874, 0.9546, 0.6745], ["O", 0.1875, 0.6933, 0.8467], ["Sn", 0.6817, 0.9102, 0.8864], ["O", 0.5257, 0.748, 0.8612], ["Sn", 0.7893, 0.7958, 0.7814], ["O", 0.0781, 0.9104, 0.8609], ["O", 0.9714, 0.7918, 0.7797], ["Sn", 0.5029, 0.2201, 0.7112], ["Ga", 0.3053, 0.0056, 0.6493], ["O", 0.1434, 0.8649, 0.6281], ["Sn", 0.2681, 0.378, 0.8781], ["O", 0.1714, 0.1888, 0.6845], ["Ga", 0.1236, 0.4158, 0.7654], ["Sn", 0.0176, 0.6469, 0.6974], ["Sn", 0.0888, 0.7509, 0.8761], ["Sn", 0.9773, 0.8609, 0.6516], ["O", 0.4071, 0.587, 0.8141], ["O", 0.8674, 0.5146, 0.6687], ["O", 0.9531, 0.7435, 0.9105], ["O", 0.8515, 0.6741, 0.961], ["Sn", 0.288, 0.361, 0.8156], ["O", 0.7043, 0.3209, 0.6972], ["O", 0.9596, 0.9931, 0.6258], ["O", 0.914, 0.7511, 0.6894], ["O", 0.4255, 0.0581, 0.6827], ["O", 0.4705, 0.4926, 0.961], ["O", 0.826, 0.6797, 0.631], ["Sn", 0.2933, 0.3128, 0.9413], ["Ga", 0.8037, 0.0145, 0.6457], ["Sn", 0.0166, 0.6654, 0.9415], ["O", 0.1712, 0.6512, 0.6775], ["O", 0.1561, 0.9418, 0.6758], ["Sn", 0.3873, 0.6824, 0.7792], ["O", 0.4774, 0.8074, 0.6782], ["O", 0.3676, 0.9439, 0.8682], ["Sn", 0.6896, 0.0102, 0.7521], ["O", 0.1875, 0.3444, 0.6303], ["O", 0.3298, 0.4964, 0.7609], ["O", 0.372, 0.4759, 0.9132], ["O", 0.9326, 0.5363, 0.8654], ["O", 0.6964, 0.1187, 0.7884], ["Ga", 0.5293, 0.9809, 0.669], ["O", 0.8597, 0.0264, 0.8561], ["Sn", 0.3196, 0.3186, 0.6575], ["O", 0.859, 0.1814, 0.6262], ["O", 0.6019, 0.1348, 0.7368], ["O", 0.366, 0.8209, 0.8014], ["Sn", 0.682, 0.5063, 0.6579]]}, "structure_after_r2scan": {"lattice_angstrom": [[9.567, 5.524, 0.0], [-9.567, 5.524, 0.0], [0.0, 0.0, 47.453]], "sites_fractional": [["Ga", 0.0011, 0.4978, 0.5917], ["Ga", 0.1631, 0.8355, 0.5903], ["Ga", 0.9968, 0.001, 0.5882], ["Ga", 0.1672, 0.3334, 0.5916], ["Ga", 0.3335, 0.666, 0.5911], ["Ga", 0.3315, 0.1675, 0.5916], ["Ga", 0.5012, 0.5017, 0.5915], ["Ga", 0.6657, 0.8357, 0.5907], ["Ga", 0.4946, 0.998, 0.5932], ["Ga", 0.6684, 0.3336, 0.5928], ["Ga", 0.8331, 0.6688, 0.5914], ["Ga", 0.8369, 0.1707, 0.5883], ["N", 0.1662, 0.6681, 0.5787], ["N", 0.3324, 0.0022, 0.5778], ["N", 0.1671, 0.168, 0.5775], ["N", 0.3351, 0.4997, 0.5775], ["N", 0.4978, 0.8348, 0.5781], ["N", 0.5015, 0.3342, 0.579], ["N", 0.6661, 0.6682, 0.578], ["N", 0.8291, 0.0002, 0.576], ["N", 0.6631, 0.1656, 0.5788], ["N", 0.8345, 0.5011, 0.5787], ["N", 0.9962, 0.8325, 0.5765], ["N", 0.0051, 0.3364, 0.5763], ["Ga", 0.1665, 0.6666, 0.537], ["Ga", 0.3337, 0.0006, 0.5368], ["Ga", 0.1674, 0.1677, 0.5364], ["Ga", 0.3336, 0.4998, 0.5367], ["Ga", 0.4996, 0.834, 0.5369], ["Ga", 0.5005, 0.3336, 0.5372], ["Ga", 0.6666, 0.6669, 0.5367], ["Ga", 0.8322, 0.9996, 0.5356], ["Ga", 0.6651, 0.1662, 0.5371], ["Ga", 0.8337, 0.5001, 0.5371], ["Ga", 0.9993, 0.8326, 0.536], ["Ga", 0.0016, 0.3343, 0.536], ["N", 0.0, 0.5, 0.5231], ["N", 0.1667, 0.8333, 0.5231], ["N", 0.0, 0.0, 0.5231], ["N", 0.1667, 0.3333, 0.5231], ["N", 0.3333, 0.6667, 0.5231], ["N", 0.3333, 0.1667, 0.5231], ["N", 0.5, 0.5, 0.5231], ["N", 0.6667, 0.8333, 0.5231], ["N", 0.5, 0.0, 0.5231], ["N", 0.6667, 0.3333, 0.5231], ["N", 0.8333, 0.6667, 0.5231], ["N", 0.8333, 0.1667, 0.5231], ["Ga", 0.0, 0.5, 0.4818], ["Ga", 0.1667, 0.8333, 0.4818], ["Ga", 0.0, 0.0, 0.4818], ["Ga", 0.1667, 0.3333, 0.4818], ["Ga", 0.3333, 0.6667, 0.4818], ["Ga", 0.3333, 0.1667, 0.4818], ["Ga", 0.5, 0.5, 0.4818], ["Ga", 0.6667, 0.8333, 0.4818], ["Ga", 0.5, 0.0, 0.4818], ["Ga", 0.6667, 0.3333, 0.4818], ["Ga", 0.8333, 0.6667, 0.4818], ["Ga", 0.8333, 0.1667, 0.4818], ["N", 0.1667, 0.6667, 0.4683], ["N", 0.3333, 1.0, 0.4683], ["N", 0.1667, 0.1667, 0.4683], ["N", 0.3333, 0.5, 0.4683], ["N", 0.5, 0.8333, 0.4683], ["N", 0.5, 0.3333, 0.4683], ["N", 0.6667, 0.6667, 0.4683], ["N", 0.8333, 1.0, 0.4683], ["N", 0.6667, 0.1667, 0.4683], ["N", 0.8333, 0.5, 0.4683], ["N", 0.0, 0.8333, 0.4683], ["N", 1.0, 0.3333, 0.4683], ["Ga", 0.1667, 0.6667, 0.4271], ["Ga", 0.3333, 1.0, 0.4271], ["Ga", 0.1667, 0.1667, 0.4271], ["Ga", 0.3333, 0.5, 0.4271], ["Ga", 0.5, 0.8333, 0.4271], ["Ga", 0.5, 0.3333, 0.4271], ["Ga", 0.6667, 0.6667, 0.4271], ["Ga", 0.8333, 1.0, 0.4271], ["Ga", 0.6667, 0.1667, 0.4271], ["Ga", 0.8333, 0.5, 0.4271], ["Ga", 0.0, 0.8333, 0.4271], ["Ga", 1.0, 0.3333, 0.4271], ["N", 0.0, 0.5, 0.4136], ["N", 0.1667, 0.8333, 0.4136], ["N", 0.0, 0.0, 0.4136], ["N", 0.1667, 0.3333, 0.4136], ["N", 0.3333, 0.6667, 0.4136], ["N", 0.3333, 0.1667, 0.4136], ["N", 0.5, 0.5, 0.4136], ["N", 0.6667, 0.8333, 0.4136], ["N", 0.5, 0.0, 0.4136], ["N", 0.6667, 0.3333, 0.4136], ["N", 0.8333, 0.6667, 0.4136], ["N", 0.8333, 0.1667, 0.4136], ["Ga", 0.0, 0.5, 0.3723], ["Ga", 0.1667, 0.8333, 0.3723], ["Ga", 0.0, 0.0, 0.3723], ["Ga", 0.1667, 0.3333, 0.3723], ["Ga", 0.3333, 0.6667, 0.3723], ["Ga", 0.3333, 0.1667, 0.3723], ["Ga", 0.5, 0.5, 0.3723], ["Ga", 0.6667, 0.8333, 0.3723], ["Ga", 0.5, 0.0, 0.3723], ["Ga", 0.6667, 0.3333, 0.3723], ["Ga", 0.8333, 0.6667, 0.3723], ["Ga", 0.8333, 0.1667, 0.3723], ["N", 0.1667, 0.6667, 0.3589], ["N", 0.3333, 1.0, 0.3589], ["N", 0.1667, 0.1667, 0.3589], ["N", 0.3333, 0.5, 0.3589], ["N", 0.5, 0.8333, 0.3589], ["N", 0.5, 0.3333, 0.3589], ["N", 0.6667, 0.6667, 0.3589], ["N", 0.8333, 1.0, 0.3589], ["N", 0.6667, 0.1667, 0.3589], ["N", 0.8333, 0.5, 0.3589], ["N", 0.0, 0.8333, 0.3589], ["N", 1.0, 0.3333, 0.3589], ["H", 0.3333, 1.0, 0.3374], ["H", 0.1667, 0.1667, 0.3374], ["H", 0.3333, 0.5, 0.3374], ["H", 0.5, 0.8333, 0.3374], ["H", 0.6667, 0.6667, 0.3374], ["H", 0.6667, 0.1667, 0.3374], ["H", 0.8333, 0.5, 0.3374], ["H", 0.0, 0.8333, 0.3374], ["H", 1.0, 0.3333, 0.3374], ["Ga", 0.0007, 0.501, 0.999], ["Ga", 0.1714, 0.8349, 0.0003], ["Ga", 0.002, 0.9966, 0.9975], ["Ga", 0.1663, 0.3322, 0.9999], ["Ga", 0.3345, 0.6659, 0.9989], ["Ga", 0.3345, 0.1686, 0.0005], ["Ga", 0.5, 0.5001, 0.9999], ["Ga", 0.6677, 0.8299, 0.9992], ["Ga", 0.5007, 0.9963, 0.0023], ["Ga", 0.6679, 0.3346, 0.9984], ["Ga", 0.8358, 0.6666, 0.9999], ["Ga", 0.8339, 0.1661, 0.0061], ["N", 0.1692, 0.6662, 0.0134], ["N", 0.335, 0.0024, 0.014], ["N", 0.1655, 0.1637, 0.0131], ["N", 0.3327, 0.4999, 0.0136], ["N", 0.5029, 0.8307, 0.0139], ["N", 0.5016, 0.3347, 0.0135], ["N", 0.6684, 0.6646, 0.0135], ["N", 0.8347, 0.9984, 0.0128], ["N", 0.6675, 0.1668, 0.014], ["N", 0.8332, 0.4987, 0.0131], ["N", 0.0033, 0.8327, 0.0136], ["N", 0.0004, 0.3343, 0.0134], ["Ga", 0.1674, 0.6667, 0.0543], ["Ga", 0.3326, 0.0003, 0.0549], ["Ga", 0.1663, 0.1657, 0.0542], ["Ga", 0.3336, 0.5006, 0.0544], ["Ga", 0.5002, 0.8321, 0.0546], ["Ga", 0.5004, 0.334, 0.0544], ["Ga", 0.6669, 0.6658, 0.0544], ["Ga", 0.8336, 0.998, 0.0547], ["Ga", 0.6657, 0.1674, 0.0553], ["Ga", 0.8331, 0.5, 0.0541], ["Ga", 0.0006, 0.8333, 0.0543], ["Ga", 0.0018, 0.3355, 0.0551], ["N", 0.0, 0.5, 0.0682], ["N", 0.1667, 0.8333, 0.0682], ["N", 0.0, 0.0, 0.0682], ["N", 0.1667, 0.3333, 0.0682], ["N", 0.3333, 0.6667, 0.0682], ["N", 0.3333, 0.1667, 0.0682], ["N", 0.5, 0.5, 0.0682], ["N", 0.6667, 0.8333, 0.0682], ["N", 0.5, 0.0, 0.0682], ["N", 0.6667, 0.3333, 0.0682], ["N", 0.8333, 0.6667, 0.0682], ["N", 0.8333, 0.1667, 0.0682], ["Ga", 0.0, 0.5, 0.1095], ["Ga", 0.1667, 0.8333, 0.1095], ["Ga", 0.0, 0.0, 0.1095], ["Ga", 0.1667, 0.3333, 0.1095], ["Ga", 0.3333, 0.6667, 0.1095], ["Ga", 0.3333, 0.1667, 0.1095], ["Ga", 0.5, 0.5, 0.1095], ["Ga", 0.6667, 0.8333, 0.1095], ["Ga", 0.5, 0.0, 0.1095], ["Ga", 0.6667, 0.3333, 0.1095], ["Ga", 0.8333, 0.6667, 0.1095], ["Ga", 0.8333, 0.1667, 0.1095], ["N", 0.1667, 0.6667, 0.123], ["N", 0.3333, 1.0, 0.123], ["N", 0.1667, 0.1667, 0.123], ["N", 0.3333, 0.5, 0.123], ["N", 0.5, 0.8333, 0.123], ["N", 0.5, 0.3333, 0.123], ["N", 0.6667, 0.6667, 0.123], ["N", 0.8333, 1.0, 0.123], ["N", 0.6667, 0.1667, 0.123], ["N", 0.8333, 0.5, 0.123], ["N", 0.0, 0.8333, 0.123], ["N", 1.0, 0.3333, 0.123], ["Ga", 0.1667, 0.6667, 0.1642], ["Ga", 0.3333, 1.0, 0.1642], ["Ga", 0.1667, 0.1667, 0.1642], ["Ga", 0.3333, 0.5, 0.1642], ["Ga", 0.5, 0.8333, 0.1642], ["Ga", 0.5, 0.3333, 0.1642], ["Ga", 0.6667, 0.6667, 0.1642], ["Ga", 0.8333, 1.0, 0.1642], ["Ga", 0.6667, 0.1667, 0.1642], ["Ga", 0.8333, 0.5, 0.1642], ["Ga", 0.0, 0.8333, 0.1642], ["Ga", 1.0, 0.3333, 0.1642], ["N", 0.0, 0.5, 0.1777], ["N", 0.1667, 0.8333, 0.1777], ["N", 0.0, 0.0, 0.1777], ["N", 0.1667, 0.3333, 0.1777], ["N", 0.3333, 0.6667, 0.1777], ["N", 0.3333, 0.1667, 0.1777], ["N", 0.5, 0.5, 0.1777], ["N", 0.6667, 0.8333, 0.1777], ["N", 0.5, 0.0, 0.1777], ["N", 0.6667, 0.3333, 0.1777], ["N", 0.8333, 0.6667, 0.1777], ["N", 0.8333, 0.1667, 0.1777], ["Ga", 0.0, 0.5, 0.2189], ["Ga", 0.1667, 0.8333, 0.2189], ["Ga", 0.0, 0.0, 0.2189], ["Ga", 0.1667, 0.3333, 0.2189], ["Ga", 0.3333, 0.6667, 0.2189], ["Ga", 0.3333, 0.1667, 0.2189], ["Ga", 0.5, 0.5, 0.2189], ["Ga", 0.6667, 0.8333, 0.2189], ["Ga", 0.5, 0.0, 0.2189], ["Ga", 0.6667, 0.3333, 0.2189], ["Ga", 0.8333, 0.6667, 0.2189], ["Ga", 0.8333, 0.1667, 0.2189], ["N", 0.1667, 0.6667, 0.2324], ["N", 0.3333, 1.0, 0.2324], ["N", 0.1667, 0.1667, 0.2324], ["N", 0.3333, 0.5, 0.2324], ["N", 0.5, 0.8333, 0.2324], ["N", 0.5, 0.3333, 0.2324], ["N", 0.6667, 0.6667, 0.2324], ["N", 0.8333, 1.0, 0.2324], ["N", 0.6667, 0.1667, 0.2324], ["N", 0.8333, 0.5, 0.2324], ["N", 0.0, 0.8333, 0.2324], ["N", 1.0, 0.3333, 0.2324], ["H", 0.3333, 1.0, 0.2539], ["H", 0.1667, 0.1667, 0.2539], ["H", 0.3333, 0.5, 0.2539], ["H", 0.5, 0.8333, 0.2539], ["H", 0.6667, 0.6667, 0.2539], ["H", 0.6667, 0.1667, 0.2539], ["H", 0.8333, 0.5, 0.2539], ["H", 0.0, 0.8333, 0.2539], ["H", 1.0, 0.3333, 0.2539], ["O", 0.8566, 0.1665, 0.7242], ["O", 0.1871, 0.8263, 0.9613], ["O", 0.3289, 0.2625, 0.7848], ["O", 0.6543, 0.6574, 0.6779], ["Sn", 0.8524, 0.8308, 0.9351], ["O", 0.6611, 0.5906, 0.7926], ["Sn", 0.1702, 0.4965, 0.6546], ["Sn", 0.8317, 0.3118, 0.6564], ["O", 0.6311, 0.9905, 0.8435], ["O", 0.9022, 0.9761, 0.9042], ["O", 0.6707, 0.345, 0.8238], ["O", 0.4556, 0.9866, 0.6318], ["O", 0.1542, 0.3196, 0.962], ["O", 0.197, 0.6181, 0.7628], ["Sn", 0.0219, 0.18, 0.7054], ["O", 0.1827, 0.2182, 0.8477], ["Sn", 0.1566, 0.9795, 0.7164], ["Sn", 0.0412, 0.6591, 0.7678], ["O", 0.3272, 0.1699, 0.6314], ["O", 0.9485, 0.5343, 0.7312], ["O", 0.1805, 0.7189, 0.9115], ["O", 0.3226, 0.1431, 0.7306], ["O", 0.3393, 0.4984, 0.6741], ["Sn", 0.7862, 0.8103, 0.7073], ["Sn", 0.5075, 0.6682, 0.9356], ["O", 0.8609, 0.0042, 0.7782], ["O", 0.1644, 0.451, 0.8685], ["Sn", 0.3582, 0.8528, 0.935], ["Ga", 0.6507, 0.5039, 0.7593], ["Sn", 0.8118, 0.3197, 0.7332], ["O", 0.5064, 0.3481, 0.6765], ["O", 0.7566, 0.6879, 0.7418], ["O", 0.5184, 0.5076, 0.6317], ["Sn", 0.5043, 0.6774, 0.6556], ["O", 0.0062, 0.4642, 0.6297], ["O", 0.6793, 0.7396, 0.9095], ["Sn", 0.796, 0.0468, 0.8187], ["O", 0.6085, 0.2843, 0.8864], ["O", 0.3372, 0.645, 0.6294], ["Ga", 0.3307, 0.3221, 0.7486], ["Sn", 0.4229, 0.8314, 0.8424], ["O", 0.4923, 0.9999, 0.9641], ["O", 0.1543, 0.4088, 0.8048], ["O", 0.7358, 0.398, 0.7641], ["O", 0.2055, 0.2107, 0.9035], ["O", 0.4398, 0.4274, 0.8487], ["O", 0.0005, 0.5027, 0.9607], ["O", 0.9864, 0.9888, 0.7242], ["Ga", 0.5077, 0.1634, 0.9471], ["O", 0.5974, 0.8145, 0.7695], ["O", 0.6762, 0.8061, 0.961], ["O", 0.0063, 0.332, 0.6788], ["O", 0.1291, 0.7968, 0.729], ["Sn", 0.7298, 0.4312, 0.8607], ["O", 0.6865, 0.0717, 0.8991], ["Ga", 0.543, 0.0935, 0.8854], ["O", 0.4786, 0.8035, 0.9124], ["Sn", 0.0661, 0.4802, 0.8371], ["Sn", 0.6011, 0.6349, 0.8345], ["O", 0.7465, 0.8263, 0.8194], ["O", 0.6585, 0.8462, 0.63], ["O", 0.3604, 0.6907, 0.9603], ["Sn", 0.8021, 0.3306, 0.7983], ["O", 0.4187, 0.0492, 0.9174], ["O", 0.9746, 0.5369, 0.8041], ["O", 0.5149, 0.3881, 0.7345], ["Sn", 0.0543, 0.0548, 0.8746], ["O", 0.1481, 0.2881, 0.7382], ["O", 0.9923, 0.9788, 0.9599], ["O", 0.7208, 0.1012, 0.6682], ["O", 0.6905, 0.3483, 0.6322], ["O", 0.353, 0.1875, 0.9606], ["O", 0.8956, 0.2769, 0.8289], ["O", 0.9419, 0.3435, 0.7658], ["O", 0.7298, 0.6072, 0.8583], ["O", 0.6571, 0.3131, 0.9606], ["O", 0.6812, 0.8985, 0.718], ["O", 0.8837, 0.9616, 0.6749], ["O", 0.1992, 0.6943, 0.8471], ["Sn", 0.698, 0.9148, 0.8838], ["O", 0.5344, 0.7396, 0.861], ["Sn", 0.8006, 0.7957, 0.7807], ["O", 0.0972, 0.9121, 0.8621], ["O", 0.9806, 0.7887, 0.7801], ["Sn", 0.5135, 0.2205, 0.7111], ["Ga", 0.3112, 0.0079, 0.6491], ["O", 0.1485, 0.8668, 0.6279], ["Sn", 0.2865, 0.3791, 0.8773], ["O", 0.1833, 0.1918, 0.6846], ["Ga", 0.1364, 0.4177, 0.7643], ["Sn", 0.0236, 0.6485, 0.6969], ["Sn", 0.0899, 0.742, 0.8759], ["Sn", 0.9839, 0.8621, 0.6512], ["O", 0.423, 0.5836, 0.8127], ["O", 0.8708, 0.5151, 0.669], ["O", 0.9535, 0.7362, 0.9099], ["O", 0.8579, 0.6777, 0.9609], ["Sn", 0.3015, 0.3599, 0.8151], ["O", 0.7144, 0.3179, 0.6971], ["O", 0.9631, 0.9933, 0.6259], ["O", 0.9194, 0.7517, 0.6887], ["O", 0.431, 0.0581, 0.6829], ["O", 0.4751, 0.4966, 0.961], ["O", 0.8314, 0.6805, 0.6309], ["Sn", 0.302, 0.3184, 0.9412], ["Ga", 0.8088, 0.0155, 0.6457], ["Sn", 0.0203, 0.6645, 0.9413], ["O", 0.1762, 0.649, 0.6777], ["O", 0.1621, 0.9429, 0.6756], ["Sn", 0.4003, 0.6815, 0.7786], ["O", 0.4821, 0.8078, 0.6788], ["O", 0.391, 0.9526, 0.867], ["Sn", 0.7012, 0.0114, 0.7519], ["O", 0.1928, 0.3444, 0.6305], ["O", 0.3427, 0.5003, 0.7587], ["O", 0.3844, 0.4788, 0.9124], ["O", 0.9435, 0.5308, 0.8653], ["O", 0.7079, 0.1174, 0.7886], ["Ga", 0.5338, 0.9804, 0.6685], ["O", 0.8822, 0.0308, 0.8549], ["Sn", 0.3292, 0.3221, 0.6574], ["O", 0.861, 0.1814, 0.6262], ["O", 0.6112, 0.1358, 0.7375], ["O", 0.3815, 0.818, 0.802], ["Sn", 0.6881, 0.5088, 0.6573]]}, "definitions": "The barrier for holes is the channel's valence edge less the insulator's, and that for electrons is the insulator's conduction edge less the channel's. By our own rule, the glass's valence edge passes over one filled level for every 20 anions, which in oxides usually puts it 0.2 to 0.7 eV under the highest, and with nitrogen can put it further. Its conduction edge passes over up to as many empty levels that are spread over fewer than ten atoms.", "notes_on_the_results": {"known_limit": "Against 12 measured cases on GaN and SiC, ten of this method's conduction edges were within about 0.8 eV, as often high as low. MgO's was about 3 eV too low, and that of an oxide of Al and Ti 1.5 eV too high. So a change in the barrier for electrons between insulators was no better than predicting none. "}, "run_times": ["r²SCAN and HSE06 on the channel's crystal (4 atoms): 11 s on 16 vCPUs (Intel Xeon).", "melt, quench and vibrations of the glass with PET-MAD, 6 runs (116 atoms): 1,945 to 2,359 s each on 4 vCPUs (AMD EPYC, Intel Xeon).", "r²SCAN relaxation of the glass in the DFT code, 6 runs (116 atoms): 123 to 520 s each on 16 vCPUs (AMD EPYC, Intel Xeon).", "levels of the glass in the DFT code, once with HSE06 and twice with dielectric-dependent PBE0, 6 runs (116 atoms): 634 to 884 s each on 16 vCPUs (Intel Xeon).", "melt and quench of the insulator on the channel with PET-MAD, 10 runs (293 atoms): 682 to 1,850 s each on 16 vCPUs (AMD EPYC, Intel Xeon).", "r²SCAN relaxation of the stack in the DFT code, 10 runs (383 atoms): 362 to 618 s each on 16 vCPUs (AMD EPYC, Intel Xeon)."]}